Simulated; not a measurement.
{"formula": "YNb2Ru5B2", "space_group": "Cmmm", "property": "Mössbauer parameters", "of": {"nucleus": "99Ru"}, "method": {"name": "r²SCAN", "program": "dft", "known_error": "In our tests its isomer shifts missed 11 measured ones by 0.06 mm/s on average, of a range of 1.9."}, "notes": ["The parameters are for atoms at rest. Velocities are for the γ ray of 89.4 keV. The coupling is eQVzz, for the excited level's tabulated quadrupole moment Q of +231 mb (Stone, IAEA, INDC(NDS)-0833, 2021). A site's number counts its element's sites in the structure's order.", "The isomer shift is against Ru metal, from the density at the nucleus by a straight line that is fitted to the measured shifts of 11 sites. Four of those are complex ions, which we calculated in salts of our own choice. We haven't compared this nucleus's calculated couplings with measured ones.", "Where the asymmetry is near 1, the signs and Vzz's axis say little."], "structure": {"cell": {"a": 13.365, "b": 13.52, "c": 3.072}, "sites": [["Y", "4i", 0, 0.1759, 0], ["Nb", "4e", 0.25, 0.25, 0], ["Nb", "4g", 0.3251, 0, 0], ["Ru", "2c", 0.5, 0, 0.5], ["Ru", "2d", 0, 0, 0.5], ["Ru", "8q", 0.1088, 0.3317, 0.5], ["Ru", "8q", 0.1843, 0.1016, 0.5], ["B", "4g", 0.1214, 0, 0], ["B", "4i", 0, 0.3794, 0]], "relaxed_in": "r²SCAN", "starting_structure": "a guess, made by putting other elements into another crystal's structure, and relaxing or resizing it with learned potentials"}, "values": {"sites": {"Ru1": {"isomer_shift_mm_per_s": -0.12, "quadrupole_coupling_mm_per_s": 0.69, "Vzz_1e21_V_per_m2": 8.87, "asymmetry": 0.95, "Vzz_axis": "along c"}, "Ru2": {"isomer_shift_mm_per_s": -0.17, "quadrupole_coupling_mm_per_s": 0.54, "Vzz_1e21_V_per_m2": 7.02, "asymmetry": 0.97, "Vzz_axis": "along b"}, "Ru3": {"isomer_shift_mm_per_s": -0.14, "quadrupole_coupling_mm_per_s": -0.13, "Vzz_1e21_V_per_m2": -1.66, "asymmetry": 0.21, "Vzz_axis": "at 51° to its shortest bond (to B)"}, "Ru4": {"isomer_shift_mm_per_s": -0.12, "quadrupole_coupling_mm_per_s": -0.35, "Vzz_1e21_V_per_m2": -4.53, "asymmetry": 0.37, "Vzz_axis": "at 51° to its shortest bond (to B)"}}, "mean_isomer_shift_mm_per_s": -0.13}, "ground_state": {"method": "r²SCAN", "program": "dft", "energy_above_hull_meV_per_atom": 0, "magnetic_order": "none"}, "notes_on_the_results": {"notes": ["By Löwdin's projections, Ru1's d orbitals hold 7.22 electrons, and dxy + dx²−y² − (dxz + dyz)/2 − dz² is +0.11, with z along the axis of Vzz; Ru2's d orbitals hold 7.31 electrons, and dxy + dx²−y² − (dxz + dyz)/2 − dz² is −0.38, with z along the axis of Vzz; Ru4's d orbitals hold 7.27 electrons, and dxy + dx²−y² − (dxz + dyz)/2 − dz² is +0.01, with z along the axis of Vzz. These counts move charge from anions to cations, so they compare only between sites with like neighbours, and to about 0.03 electron. A positive imbalance makes Vzz more positive, but uneven p orbitals, which aren't counted, often outweigh it."]}, "run_times": {"this_property": ["r²SCAN single point with electric field gradients, 2 runs (20 atoms): 15 s (312 k-points) and 17 s (650 k-points) on 16 vCPUs (AMD EPYC).", "r²SCAN single point (20 atoms, 312 k-points): 25 s on 16 vCPUs (AMD EPYC).", "Together these used 15 vCPU-minutes."]}}